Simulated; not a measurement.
{"material": "amorphous In₇₉Zn₁₁Zr₁₀ oxide", "nominal_atomic_percent": {"In": 31.66, "O": 59.92, "Zn": 4.41, "Zr": 4.01}, "how_its_cells_were_made": "The learned potential PET-MAD-S 1.6 cooled 6 melts of about 101 atoms (starting temperature 3100 to 3500 K) at 69 to 700 K/ps, with its pressure corrected to DFT's, to 45% of their starting temperature, and then to 300 K in a few ps. VASP, in r²SCAN+rVV10 without spin, then relaxed each glass's atoms and volume at 0 K. Springs kept the hot anions from pairing. So fast a quench leaves more disorder than a real glass has, and the composition may really crystallise or unmix.", "cell": "Number 1 of 6. One cell's values scatter about the glass's.", "atoms_in_the_cell": {"In": 32, "O": 60, "Zn": 4, "Zr": 4}, "structure": {"method": "A learned potential's quench, last relaxed in r²SCAN+rVV10 by our DFT code.", "cubic_cell_side_angstrom": 11.05, "positions_angstrom": {"In": [[2.25, 0.6, 2.56], [9.68, 4.86, 2.92], [4.86, 10.32, 7.3], [6.05, 7.45, 6.28], [3.93, 9.05, 1.34], [0.06, 5.43, 6.44], [10.94, 0.19, 4.94], [1.72, 6.12, 2.98], [7.44, 3.51, 0.9], [9.79, 9.68, 10.39], [7.05, 1.9, 9.18], [8.34, 10.69, 7.13], [5.89, 8.48, 10.11], [6.1, 5.1, 8.88], [0.94, 3.13, 4.17], [9.76, 4.33, 9.76], [1.78, 3.83, 0.73], [3.39, 5.04, 5.6], [5.38, 2.63, 6.28], [0.73, 6.73, 10.44], [2.32, 1.17, 6.67], [2.94, 9.12, 4.66], [8.75, 7.53, 8.09], [10.81, 1.52, 8.74], [8.37, 6.96, 0.42], [2.3, 0.49, 10.12], [4.26, 6.0, 0.43], [9.25, 2.77, 6.23], [2.51, 4.04, 8.56], [8.13, 8.65, 4.25], [7.68, 1.5, 3.74], [3.31, 7.24, 8.28]], "O": [[0.01, 1.47, 3.21], [2.09, 6.13, 0.87], [5.64, 1.64, 2.85], [9.72, 6.41, 9.68], [1.88, 5.7, 7.51], [9.69, 9.45, 8.3], [4.59, 0.77, 5.83], [10.18, 3.98, 7.7], [0.24, 0.04, 10.16], [7.32, 2.64, 5.46], [3.84, 10.24, 3.06], [6.58, 0.07, 8.2], [3.97, 5.35, 9.41], [10.45, 7.35, 6.8], [1.46, 1.78, 0.77], [1.86, 8.25, 3.07], [6.22, 4.56, 2.21], [9.92, 4.26, 4.87], [3.84, 3.94, 0.98], [2.28, 8.37, 6.46], [1.42, 8.14, 9.09], [5.17, 8.42, 8.15], [6.35, 6.4, 10.62], [3.49, 0.04, 0.66], [8.99, 0.7, 5.4], [1.44, 5.1, 4.89], [5.04, 3.97, 4.8], [6.5, 1.83, 0.09], [5.9, 9.87, 0.67], [9.04, 10.9, 0.87], [7.15, 10.47, 3.55], [5.69, 3.15, 8.22], [4.94, 7.35, 1.87], [7.99, 8.53, 10.07], [10.6, 8.11, 0.47], [0.9, 4.61, 10.03], [1.75, 2.11, 8.82], [6.93, 6.97, 4.44], [4.93, 9.16, 5.45], [7.79, 8.82, 6.38], [3.83, 8.02, 10.51], [8.79, 2.51, 2.26], [1.97, 11.02, 4.8], [10.12, 9.4, 4.22], [8.55, 8.29, 2.13], [7.26, 6.24, 7.6], [0.44, 10.91, 7.13], [3.68, 5.5, 3.45], [3.12, 10.93, 8.23], [0.45, 2.16, 5.94], [8.87, 1.51, 8.06], [2.8, 2.47, 3.35], [10.69, 6.7, 3.07], [4.52, 6.18, 6.83], [10.04, 2.44, 10.62], [3.21, 3.16, 6.73], [8.95, 5.07, 1.02], [7.68, 3.92, 9.84], [0.63, 10.45, 1.84], [0.58, 4.21, 2.38]], "Zn": [[5.3, 10.86, 4.2], [5.32, 0.71, 1.04], [5.68, 6.25, 3.21], [7.54, 9.93, 1.63]], "Zr": [[10.47, 1.25, 1.22], [10.88, 8.67, 2.48], [4.58, 3.47, 2.9], [0.62, 8.9, 7.44]]}}, "density": {"method": "The volume that VASP's r²SCAN+rVV10 gave after the learned potential's quench.", "known_error": "It was 4% from the measured density (root mean square) in 45 oxide glasses and dense films.", "g_per_cm3": 6.47}, "thermal_conductivity": {"method": "Calculated by the harmonic theory of Allen and Feldman, in r²SCAN+rVV10 without spin, by our plane-wave PAW DFT code. That relaxed the cell's atoms again at its volume, to 0.003 eV/Å, and found its force constants by perturbation theory, at 500 eV and Γ. They were interpolated to 4×4×4 wavevectors, with the long-ranged forces of the Born charges. A mode's diffusivity sums its couplings to the others by the heat flux, and we gave that sum's delta function a Gaussian's standard deviation of 0.97 meV, which is four spacings of the lower half of the modes. The modes have Bose–Einstein statistics, and the structure is frozen at every temperature. Anharmonicity, the long free paths of sound waves, any electrons' heat and a film's interfaces are left out.", "known_error": "It usually reads low, and it failed its check on films. For about 55 bulk oxide glasses at room temperature, it gave a median 0.8 of the measured value, and 0.65 to 1.1 for eight in ten. About a quarter of those were measured as diffusivities, which we multiplied by our own heat capacities. For 19 oxide and nitride films the median was 0.8 too, but that range was 0.5 to 1.6, and it predicted the changes between one laboratory's films no better than assuming none. In–Zn and In–Ga–Zn oxides read 0.45 to 0.75, and no oxide of Hf or Zr could be checked. Other temperatures are nearly unchecked, and the cold values can be much lower still, as Si₃N₄'s was at 100 K.", "at_300_k_w_per_m_k": 0.759, "along_x_y_and_z_at_300_k_w_per_m_k": [0.737, 0.789, 0.751], "by_temperature_w_per_m_k": {"100 K": 0.427, "150 K": 0.561, "200 K": 0.653, "250 K": 0.716, "300 K": 0.759, "400 K": 0.811, "500 K": 0.839, "600 K": 0.855}}, "dielectric_response": {"method": "Perturbation theory in r²SCAN+rVV10 by our DFT code, on a shifted 2×2×2 mesh, with the ions' part from the harmonic modes at Γ. One soft mode can dominate that part in a cell.", "known_error": "These weren't themselves checked against measurements. In 356 oxide cells both constants were a median 2% above those of a method in VASP, whose static constant erred by about 25% against measured oxides. That one was 1.6 to 1.8 times too high for five of nine films with much La or Zr, and only 0.4 to 0.6 of the four highest measured constants, those of Nb₂O₅, SrTa₂O₆, LaLuO₃ and a bismuth borate.", "electronic_dielectric_constant": 4.41, "static_dielectric_constant": 15.1, "mean_born_charges_e": {"In": 3.24, "O": -2.21, "Zn": 2.19, "Zr": 4.94}}, "notes_on_the_results": {"remarks": ["4 of the 6 melts showed Bragg peaks at first, and ended amorphous only when cooled again, faster."]}, "run_times": ["r²SCAN+rVV10 relaxation, perturbation theory with a field and Allen–Feldman sums in our DFT code (100 atoms): 727 s on 16 vCPUs (AMD EPYC)."]}